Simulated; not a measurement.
{"formula": "LaPoF", "space_group": "P6_3/mmc", "property": "effective masses", "method": {"name": "r²SCAN without spin–orbit coupling or phonons, as the bare bands' conductivity masses, averaged over each edge's carriers at 300 K", "program": "The DFT code and BoltzTraP2 26.3.1", "known_error": "In our tests on two lead chalcogenides, of whose gaps spin–orbit coupling takes much, masses without it were about four times the measured ones or more."}, "notes": ["A carrier's mass is the harmonic mean over directions.", "The distance to the next band is the least at one k-point, among the states within 0.1 eV of the edge.", "Spin–orbit coupling splits a degenerate valence top, and can make the holes' density-of-states mass lighter.", "The remaining notes are on the crystal's structure and ground state.", "Nearly all the compounds of Po from which the hull is built are copies of like elements' compounds, so a missing competing phase is likelier than usual.", "The ground state's two gaps alone don't show whether spin–orbit coupling has inverted the bands.", "Without spin–orbit coupling, the gap in r²SCAN of a compound of Pb, Bi or Po can be far wider than the real one, as it is in PbTe and Bi₂Te₃.", "With spin–orbit coupling a gap in r²SCAN is usually too narrow, unless the bands are inverted, so it needn't be nearer the real one than the gap without."], "caution": "Some of these results are doubtful; see the notes after them.", "structure": {"cell": {"a": 4.346, "c": 9.351}, "sites": [["La", "2c", "1/3", "2/3", 0.25], ["Po", "2a", 0, 0, 0], ["F", "2d", "1/3", "2/3", 0.75]], "relaxed_in": "r²SCAN", "starting_structure": "a calculated one, made by putting other elements into a structure from the Materials Project or the Crystallography Open Database, with its cell estimated from like compounds, by learned potentials and a fit to DFT's volumes"}, "values": {"electron_mass_mₑ": 0.36, "electron_masses_by_direction_mₑ": {"in the ab plane": 0.39, "along c": 0.31}, "electron_density_of_states_mass_mₑ": 0.33, "effective_density_of_conduction_states_at_300_K_per_cm3": 4.8e+18, "conduction_bottom_at": "Γ", "distance_to_the_next_conduction_band_eV": 1.05, "hole_mass_mₑ": 0.82, "hole_masses_by_direction_mₑ": {"in the ab plane": 0.75, "along c": 1.0}, "hole_density_of_states_mass_mₑ": 1.3, "effective_density_of_valence_states_at_300_K_per_cm3": 3.7e+19, "valence_top_at": "Γ", "distance_to_the_next_valence_band_eV": 0.0}, "ground_state": {"method": "r²SCAN", "program": "dft", "energy_above_hull_meV_per_atom": 12, "magnetic_order": "none"}, "notes_on_the_results": {"notes": ["Spin–orbit coupling, which is left out, takes much of HSE06's gap, so the real masses may be far from these, and even several times lighter.", "Two bands meet at the valence top, to within 5 meV.", "Spin–orbit coupling may invert these bands, which would make these masses false."]}, "run_times": {"this_property": ["r²SCAN single point with band energies, 4 runs (6 atoms, 196 k-points): from 21 s (bands at 61 k-points) to 23 s (bands at 42 k-points) on 4 vCPUs (Intel Xeon), summing to 88 s.", "r²SCAN single point with band energies, 2 runs (6 atoms, 196 k-points, bands at 320 k-points): 13 to 14 s each on 16 vCPUs (Intel Xeon).", "BoltzTraP2, band interpolation and Boltzmann transport (6 atoms, 5 bands, 193 irreducible k-points): 19 s on 4 vCPUs (AMD EPYC).", "Together these used 14 vCPU-minutes."]}}